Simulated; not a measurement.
{"formula": "Ca2YMgS4", "space_group": "P2/m", "property": "electric field gradients and quadrupole couplings", "method": {"name": "r²SCAN", "program": "dft", "known_error": "In our tests on 74 crystals, 83 quadrupole couplings of various elements lay typically 10% from the measured ones, and within 25% four times in five, though small ones can be far off."}, "notes": ["The gradients are for atoms at rest. Vzz is the tensor's principal value of largest size. A coupling is the size of eQVzz/h, for the isotope's tabulated quadrupole moment Q (Stone, IAEA, INDC(NDS)-0833, 2021). A site's number counts its element's sites in the structure's order."], "caution": "Some of these results are doubtful; see the notes after them.", "values": {"sites": {"Ca1": {"Vzz_1e21_V_per_m2": 0.25, "asymmetry": 0.99, "isotope": "43Ca", "quadrupole_coupling_size_MHz": 0.248, "highest_NQR_line_MHz": 0.048}, "Ca2": {"Vzz_1e21_V_per_m2": 0.47, "asymmetry": 0.74, "isotope": "43Ca", "quadrupole_coupling_size_MHz": 0.465, "highest_NQR_line_MHz": 0.094}, "Y": {"Vzz_1e21_V_per_m2": 1.29, "asymmetry": 0.64}, "Mg": {"Vzz_1e21_V_per_m2": 0.22, "asymmetry": 0.81, "Vzz_axis": "towards a neighbouring S", "isotope": "25Mg", "quadrupole_coupling_size_MHz": 1.05, "highest_NQR_line_MHz": 0.287}, "S1": {"Vzz_1e21_V_per_m2": 1.94, "asymmetry": 0.0, "isotope": "33S", "quadrupole_coupling_size_MHz": 3.26, "highest_NQR_line_MHz": 1.63}, "S2": {"Vzz_1e21_V_per_m2": -1.93, "asymmetry": 0.32, "isotope": "33S", "quadrupole_coupling_size_MHz": 3.23, "highest_NQR_line_MHz": 1.64}}}, "structure": {"cell": {"a": 6.783, "b": 3.894, "c": 6.798, "beta": 109.51}, "sites": [["Ca", "1a", 0, 0, 0], ["Ca", "1e", 0.5, 0.5, 0], ["Y", "1f", 0, 0.5, 0.5], ["Mg", "1g", 0.5, 0, 0.5], ["S", "2m", 0.2538, 0, 0.7404], ["S", "2n", 0.2635, 0.5, 0.268]], "relaxed_in": "r²SCAN", "starting_structure": "a calculated one from the Alexandria database"}, "ground_state": {"method": "r²SCAN", "program": "dft", "energy_above_hull_meV_per_atom": 56, "magnetic_order": "none"}, "notes_on_the_results": {"notes": ["At Ca1, Ca2, Y, S1 and S2, a coarser mesh of k-points may change the gradient by up to a quarter, or by 0.04 × 10²¹ V/m² where it is small.", "Where the asymmetry is near 1, Vzz's sign and axis say little."]}, "run_times": {"this_property": ["r²SCAN single point with electric field gradients, 2 runs (8 atoms): 10 s (1,024 k-points) and 21 s (2,448 k-points) on 16 vCPUs (AMD EPYC)."]}}